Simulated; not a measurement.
{"material": "amorphous Sb₁₃Te₄₉S₃₈", "nominal_atomic_percent": {"S": 38.0, "Sb": 13.0, "Te": 49.0}, "how_its_cells_were_made": "A learned potential (a NEP) cooled 6 melts of about 100 atoms (starting temperature 1200 K) at 0.7 K/ps, under 0.3 GPa, and another, PET-MAD, annealed them. VASP, in r²SCAN+rVV10 without spin, then relaxed each glass's atoms and volume at 0 K. The melts were cooled under a load, which was chosen to bring six trial glasses near their measured densities. So fast a quench leaves more disorder than a real glass has, and the composition may really crystallise or unmix.", "cells": 6, "density": {"method": "The volume that VASP's r²SCAN+rVV10 gave after the learned potential's quench.", "known_error": "It was about 4% under the measured density in 32 chalcogenide glasses and films.", "g_per_cm3": 4.76}, "thermal_conductivity": {"method": "Calculated by the harmonic theory of Allen and Feldman, in r²SCAN+rVV10 without spin, by our plane-wave PAW DFT code. That relaxed each cell's atoms again at its volume, to 0.003 eV/Å, and found its force constants by perturbation theory, at 300 eV and Γ. They were interpolated to 4×4×4 wavevectors. The long-ranged forces of the Born charges are left out in every cell, where the filled and empty levels at that k-point, which may be a defect's, lie within 0.5 eV, and the levels there are smeared by 0.05 eV. A mode's diffusivity sums its couplings to the others by the heat flux, and we gave that sum's delta function a Gaussian's standard deviation of 0.34 to 0.37 meV, which is four spacings of the lower half of the modes. The modes have Bose–Einstein statistics, and the structure is frozen at every temperature. Anharmonicity, the long free paths of sound waves, any electrons' heat and a film's interfaces are left out.", "known_error": "It usually reads low, and it failed its check on changes. For about 35 chalcogenide glasses and films at room temperature, it gave a median of about 0.75 of the measured value, and 0.6 to 1.15 for eight in ten. Most bulk selenides read about 0.7, as did Ge₂Sb₂Te₅, the best-measured film, while one laboratory's films and two Te-rich glasses mostly read high. It followed the changes among bulk Ge–Ga–Se glasses, but among like tellurides it did worse than assuming none. Other temperatures are unchecked, and many such glasses soften or crystallise below 600 K.", "numerical_tests": "In tests on about ten chalcogenide cells, another k-point moved the value at 300 K by up to 4%, and the recommended 500 eV by about 1% at most. Leaving out the Born charges' forces lowered it by 2 to 6%. VASP's force constants, with our own sum, gave 7% more in one cell. Twice the atoms moved GeSe₂'s by −1 ± 3%.", "cautions": ["Some of these results are doubtful; see the notes after them."], "at_300_k_w_per_m_k": 0.147, "its_standard_error_over_the_cells": 0.004, "by_cell_at_300_k_w_per_m_k": {"1": 0.132, "2": 0.15, "3": 0.144, "4": 0.15, "5": 0.162, "6": 0.145}, "thermal_diffusivity_at_300_k_mm2_per_s": 0.118, "by_temperature_w_per_m_k": {"100 K": 0.136, "150 K": 0.142, "200 K": 0.145, "250 K": 0.146, "300 K": 0.147, "400 K": 0.148, "500 K": 0.148, "600 K": 0.149}, "notes_on_the_results": {"cautions": ["In cells 2, 4, 5 and 6, some interpolated modes away from Γ are imaginary, and are left out."]}}, "minimum_thermal_conductivity": {"method": "Cahill and Pohl's formula, for comparison, with the speeds of sound from Voigt's averages of VASP's r²SCAN+rVV10 elastic constants. For those a learned potential proposed how the ions follow a strain.", "known_error": "It reads high. For about 35 chalcogenides, the value at 300 K was a median 1.3 times the measured one, and 1.1 to 2.1 for eight in ten. Such cells' Young's moduli average about 14% under the measured ones, so the speeds are probably a little low.", "longitudinal_and_transverse_speeds_km_per_s": [2.34, 1.26], "at_300_k_w_per_m_k": 0.27, "at_high_temperature_w_per_m_k": 0.27}, "thermodynamics": {"method": "Our harmonic sums over the same r²SCAN+rVV10 modes of our DFT code, at constant volume.", "known_error": "They weren't checked against measurements. They leave out anharmonicity, expansion, the glass transition and the configurational entropy.", "heat_capacity_j_per_g_k": {"100 K": 0.199, "150 K": 0.231, "200 K": 0.247, "250 K": 0.256, "300 K": 0.262, "400 K": 0.267, "500 K": 0.27, "600 K": 0.272}, "vibrational_entropy_at_300_k_j_per_k_and_mole_of_atoms": 43.6, "zero_point_energy_mev_per_atom": 25.3}, "vibrations": {"method": "Our sums over the same harmonic r²SCAN+rVV10 modes and Allen–Feldman diffusivities of our DFT code, with the cells pooled. A participation ratio is 1 where all atoms share a mode's energy equally.", "known_error": "They weren't checked against measurements. In four cells of various glasses, VASP's wavenumbers agreed within about 5 cm⁻¹ (root mean square). So small a cell describes the lowest band poorly, and overstates a localised mode's participation ratio.", "columns": ["per cent of the modes", "their mean diffusivity in mm²/s", "per cent of the conductivity at 300 K", "their mean participation ratio at Γ"], "by_wavenumber_per_cm": {"0 to 50": [20.2, 0.291, 52.3, 0.41], "50 to 100": [27.2, 0.132, 31.7, 0.36], "100 to 150": [18.4, 0.064, 10.2, 0.24], "150 to 200": [11.4, 0.03, 2.9, 0.13], "200 to 250": [4.5, 0.02, 0.7, 0.05], "250 to 300": [8.0, 0.023, 1.4, 0.07], "300 to 350": [8.2, 0.013, 0.8, 0.06], "350 to 400": [0.9, 0.003, 0.0, 0.03], "400 to 450": [0.3, 0.0, 0.0, 0.03], "450 to 500": [0.8, 0.0, 0.0, 0.02], "500 to 550": [0.1, 0.0, 0.0, 0.02]}}, "run_times": ["r²SCAN+rVV10 relaxation, perturbation theory and Allen–Feldman sums in our DFT code, 6 runs (97 to 103 atoms): 716 to 1,039 s each on 16 vCPUs (AMD EPYC)."]}